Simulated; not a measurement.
{"formula": "Cs5LiFe2F12", "space_group": "R-3m", "property": "magnetic ground state among collinear orders", "method": {"name": "r²SCAN+U (U = 2.5 eV on Fe)", "program": "dft", "known_error": "On oxides and halides with a U in our tests, it told rightly whether a magnet has a net moment or is an antiferromagnet in 158 of 184, missed measured ordered moments by 0.3 μB on average, and gave an order to 10 of 11 that really have none. Its competing phases and elements may have used any of our builds. Put on one zero, their energies agreed within 0.13 meV per atom in nine of ten, but about one magnetic run in fifty ended in another state."}, "notes": ["The moments are spins alone, and a site's is that within a sphere whose radius is about 0.4 of its atom's shortest bond.", "A label such as F1 counts that element's sites, in the structure's order.", "In our tests on five chlorides and bromides, the gap in r²SCAN with a U was up to 1.5 eV too narrow. We have tested no fluoride, whose gap may be several eV too narrow."], "caution": "Some of these results are doubtful; see the notes after them.", "values": {"magnetic_order": "antiferromagnetic", "kind_of_order_is_decided_in_this_method": false, "net_moment_μB_per_formula_unit": 0.0, "site_moments_μB": {"Fe": [4.05, -4.05], "F1": [0.08, -0.08], "F2": [0.1, -0.1]}, "list_of_orders": [{"order": "spins opposed in all of the Fe–Fe pairs at 5.23 Å, 2/3 at 6.32 Å and 1/3 at 7.19 Å", "energy_meV_per_magnetic_atom": -0.3}, {"order": "the ground state's order (spins opposed in all of the Fe–Fe pairs at 5.23 Å, none at 6.32 Å and all at 7.19 Å)", "energy_meV_per_magnetic_atom": -0.3}, {"order": "spins opposed in none of the Fe–Fe pairs at 5.23 Å, 2/3 at 6.32 Å and 1/3 at 7.19 Å", "energy_meV_per_magnetic_atom": -0.2}, {"order": "spins opposed in none of the Fe–Fe pairs at 5.23 Å, none at 6.32 Å and all at 7.19 Å", "energy_meV_per_magnetic_atom": -0.2}, {"order": "parallel spins", "energy_meV_per_magnetic_atom": 0}]}, "structure": {"cell": {"a": 6.322, "c": 34.301}, "sites": [["Cs", "3a", 0, 0, 0], ["Cs", "6c", 0, 0, 0.135], ["Cs", "6c", 0, 0, 0.268], ["Li", "3b", 0, 0, 0.5], ["Fe", "6c", 0, 0, 0.4237], ["F", "18h", 0.1386, 0.8614, 0.4609], ["F", "18h", 0.1476, 0.8524, 0.6062]], "relaxed_in": "r²SCAN+U (U = 2.5 eV on Fe)", "starting_structure": "a calculated one from the Open Quantum Materials Database"}, "ground_state": {"method": "r²SCAN+U", "program": "dft", "energy_above_hull_meV_per_atom": 0}, "notes_on_the_results": {"notes": ["By their coarse meshes of k-points, the list's energies can be several meV off.", "The lowest orders that were compared lie within 1 meV per magnetic atom of each other, so in this method the crystal would order only below about 10 K, if at all, unless other pairs of spins couple more strongly.", "The crystal's relaxation moved far from the starting structure.", "The magnetic order is undecided, since the lowest states are too close to rank with confidence. One of them has a net moment of 10.0 μB per formula unit, and the values are for another. Spins are opposed in all of the Fe–Fe pairs at 5.23 Å and in none at 6.32 Å. The spins form alternating (001) layers, 5.2 to 6.2 Å apart.", "This is the lowest state found from 14 collinear starts. The list's distances and energies, per Fe, are from rougher runs with fewer k-points, on the structure relaxed from parallel spins. With the full k-points, and relaxed only where that promised a gain, this state lies 0.3 meV per Fe below parallel spins. Relaxing this order promised next to no gain, so its structure is the one to which the parallel start relaxed. The gap depends on the order: in r²SCAN+U and on the same k-points, another state, with a net moment of 10.0 μB per formula unit, has a gap that is 0.10 eV narrower. The list leaves out further states, from −0.1 up."]}}